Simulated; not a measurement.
{"formula": "SrCa2YRh", "space_group": "P4/mmm", "property": "Bader charges", "method": {"name": "r²SCAN, with Bader's analysis of the density", "program": "our DFT code", "known_error": "In our tests on over 100 crystals, our DFT code's and VASP's mean charges of an element differed by 0.01 e in the median, and by about 0.3 e at most, in perchlorates, where our DFT code's match a calculation with all the electrons."}, "notes": ["A Bader charge is not an oxidation state: in a salt it's usually smaller, and in an alloy it also counts how the atoms share the space.", "Our own script averages the atoms' charges, and gives any maximum of the density on a bond between two like atoms of a non-metal or metalloid to those atoms.", "Electrons between the atoms, as in an electride, count as an atom's unless the density has a maximum there."], "structure": {"cell": {"a": 5.718, "c": 5.372}, "sites": [["Sr", "1a", 0, 0, 0], ["Ca", "2e", 0, 0.5, 0.5], ["Y", "1c", 0.5, 0.5, 0], ["Rh", "1d", 0.5, 0.5, 0.5]], "relaxed_in": "r²SCAN", "starting_structure": "a calculated one from the Alexandria database"}, "values": {"mean_charges_e": {"Sr": 0.86, "Ca": 1.15, "Y": 0.28, "Rh": -3.45}, "mean_basin_volumes_Å3": {"Sr": 32.8, "Ca": 19.5, "Y": 42.3, "Rh": 61.6}}, "ground_state": {"method": "r²SCAN", "program": "our DFT code", "energy_above_hull_meV_per_atom": 95, "magnetic_order": "none"}, "run_times": {"this_property": ["Our DFT code, r²SCAN single point with Bader charges (5 atoms, 490 k-points): 10 s on 4 vCPUs (AMD EPYC)."]}}